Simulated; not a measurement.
{"material": "amorphous Ga₀.₈In₀.₂O₁.₂₉N₀.₁₄ on 4H-SiC", "family": "amorphous insulators on GaN and silicon carbide", "design": {"channel": "4H-SiC", "host": "Ga", "guest": "In", "share": 0.2, "nitrogen": 0.1}, "what": "one periodic stack of amorphous Ga₀.₈In₀.₂O₁.₂₉N₀.₁₄ and 4H-SiC(0001), with two interfaces", "formula": "Ga40In10C120H24N8O75Si120", "method": "Quenched from the melt with the learned potential PET-MAD, and partly relaxed in r²SCAN with the channel's inner planes held. The barriers use this stack's line-up, HSE06 edges for the channel, and dielectric-dependent PBE0 edges for the vibrating glass. The channel is two mirrored halves, whose backs are capped with hydrogen and face each other across a gap.", "check_against_measurements": {"summary": "Barriers for holes were compared with 18 photoemission values from three groups, mostly of simple oxides on GaN. A change of insulator within one group's values was 0.63 eV off, against 1.03 eV for predicting no change, but among the metal oxides alone it was hardly better than predicting no change. Barriers for electrons failed the same check (1.6 eV off, no better than no change), and oxynitrides, the interface's own dipole and the other properties are unchecked.", "properties": {"barrier for holes": {"bar": "missed, with an error in a change of 0.63 eV, where 0.5 was allowed and predicting no change gives 1.03", "least_change_taken_as_resolved": "0.65 eV"}}, "failed": {"barrier for electrons": "an error in a change of 1.63 eV, against a bar of 0.50 and 1.60 for predicting no change"}}, "known_limit": "Against 12 measured cases on GaN and SiC, ten of this method's conduction edges were within about 0.8 eV, as often high as low. MgO's was about 3 eV too low, and that of an oxide of Al and Ti 1.5 eV too high. So a change in the barrier for electrons between insulators was no better than predicting none.", "caveats": ["By our own rule, a cell is partly crystallised if its cations' strongest Bragg peak is over half a perfect crystal's. Glassy ones have 0.15 to 0.4 of it, and some lie between.", "The hybrid's gaps of these glasses can miss those of real films by about 2 eV either way. Silica's is 9.9 eV against a measured 8.9 (Afanas'ev and Stesmans, 2000), and MgO's barriers on GaN are 2.3 eV for holes and 0.1 for electrons, against a measured 1.2 and 2.8 (Supardan and colleagues, 2019)."], "quench_ps": 13.8, "partly_crystallised": false, "strongest_bragg_peak_of_the_cations": 0.247, "barriers_ev": {"electrons": -1.99, "holes": 2.45}, "r2scan_gap_at_one_k_point_ev": 0.999, "largest_force_left_ev_angstrom": 0.065, "structure_from_learned_potential": {"lattice_angstrom": [[9.228, 5.328, 0.0], [-9.228, 5.328, 0.0], [0.0, 0.0, 47.024]], "sites_fractional": [["Si", 0.0026, 0.5045, 0.5829], ["Si", 0.1701, 0.8381, 0.5836], ["Si", 0.0044, 0.0075, 0.5831], ["Si", 0.1711, 0.338, 0.5828], ["Si", 0.3392, 0.6732, 0.5832], ["Si", 0.339, 0.1751, 0.5831], ["Si", 0.5034, 0.5066, 0.583], ["Si", 0.6708, 0.839, 0.583], ["Si", 0.5075, 0.0068, 0.5828], ["Si", 0.6682, 0.3377, 0.5827], ["Si", 0.8364, 0.6729, 0.5825], ["Si", 0.8387, 0.1718, 0.5828], ["C", 0.1706, 0.6716, 0.57], ["C", 0.3381, 0.0057, 0.5703], ["C", 0.1714, 0.1716, 0.5692], ["C", 0.3364, 0.5051, 0.5695], ["C", 0.5043, 0.8392, 0.5691], ["C", 0.5034, 0.3395, 0.5693], ["C", 0.669, 0.6717, 0.5694], ["C", 0.837, 0.0044, 0.5693], ["C", 0.6717, 0.1726, 0.5695], ["C", 0.8349, 0.5038, 0.5691], ["C", 0.0043, 0.8396, 0.5699], ["C", 0.0042, 0.3379, 0.5696], ["Si", 0.1673, 0.6675, 0.5297], ["Si", 0.334, 0.0009, 0.5298], ["Si", 0.1674, 0.1673, 0.5294], ["Si", 0.3337, 0.5008, 0.5295], ["Si", 0.5006, 0.8343, 0.5294], ["Si", 0.5004, 0.3345, 0.5293], ["Si", 0.6668, 0.6674, 0.5294], ["Si", 0.8338, 0.0005, 0.5294], ["Si", 0.6675, 0.1676, 0.5294], ["Si", 0.8333, 0.5004, 0.5293], ["Si", 0.0008, 0.8345, 0.5296], ["Si", 0.0006, 0.334, 0.5295], ["C", 0.1667, 0.5, 0.516], ["C", 0.3333, 0.8333, 0.516], ["C", 0.1667, 1.0, 0.516], ["C", 0.3333, 0.3333, 0.516], ["C", 0.5, 0.6667, 0.516], ["C", 0.5, 0.1667, 0.516], ["C", 0.6667, 0.5, 0.516], ["C", 0.8333, 0.8333, 0.516], ["C", 0.6667, 1.0, 0.516], ["C", 0.8333, 0.3333, 0.516], ["C", 0.0, 0.6667, 0.516], ["C", 0.0, 0.1667, 0.516], ["Si", 0.1667, 0.5, 0.4757], ["Si", 0.3333, 0.8333, 0.4757], ["Si", 0.1667, 1.0, 0.4757], ["Si", 0.3333, 0.3333, 0.4757], ["Si", 0.5, 0.6667, 0.4757], ["Si", 0.5, 0.1667, 0.4757], ["Si", 0.6667, 0.5, 0.4757], ["Si", 0.8333, 0.8333, 0.4757], ["Si", 0.6667, 1.0, 0.4757], ["Si", 0.8333, 0.3333, 0.4757], ["Si", 0.0, 0.6667, 0.4757], ["Si", 0.0, 0.1667, 0.4757], ["C", 0.1667, 0.6667, 0.4623], ["C", 0.3333, 0.0, 0.4623], ["C", 0.1667, 0.1667, 0.4623], ["C", 0.3333, 0.5, 0.4623], ["C", 0.5, 0.8333, 0.4623], ["C", 0.5, 0.3333, 0.4623], ["C", 0.6667, 0.6667, 0.4623], ["C", 0.8333, 0.0, 0.4623], ["C", 0.6667, 0.1667, 0.4623], ["C", 0.8333, 0.5, 0.4623], ["C", 0.0, 0.8333, 0.4623], ["C", 0.0, 0.3333, 0.4623], ["Si", 0.1667, 0.6667, 0.4221], ["Si", 0.3333, 0.0, 0.4221], ["Si", 0.1667, 0.1667, 0.4221], ["Si", 0.3333, 0.5, 0.4221], ["Si", 0.5, 0.8333, 0.4221], ["Si", 0.5, 0.3333, 0.4221], ["Si", 0.6667, 0.6667, 0.4221], ["Si", 0.8333, 0.0, 0.4221], ["Si", 0.6667, 0.1667, 0.4221], ["Si", 0.8333, 0.5, 0.4221], ["Si", 0.0, 0.8333, 0.4221], ["Si", 0.0, 0.3333, 0.4221], ["C", 1.0, 0.5, 0.4089], ["C", 0.1667, 0.8333, 0.4089], ["C", 0.0, 0.0, 0.4089], ["C", 0.1667, 0.3333, 0.4089], ["C", 0.3333, 0.6667, 0.4089], ["C", 0.3333, 0.1667, 0.4089], ["C", 0.5, 0.5, 0.4089], ["C", 0.6667, 0.8333, 0.4089], ["C", 0.5, 1.0, 0.4089], ["C", 0.6667, 0.3333, 0.4089], ["C", 0.8333, 0.6667, 0.4089], ["C", 0.8333, 0.1667, 0.4089], ["Si", 1.0, 0.5, 0.3686], ["Si", 0.1667, 0.8333, 0.3686], ["Si", 0.0, 0.0, 0.3686], ["Si", 0.1667, 0.3333, 0.3686], ["Si", 0.3333, 0.6667, 0.3686], ["Si", 0.3333, 0.1667, 0.3686], ["Si", 0.5, 0.5, 0.3686], ["Si", 0.6667, 0.8333, 0.3686], ["Si", 0.5, 1.0, 0.3686], ["Si", 0.6667, 0.3333, 0.3686], ["Si", 0.8333, 0.6667, 0.3686], ["Si", 0.8333, 0.1667, 0.3686], ["C", 0.1667, 0.6667, 0.3552], ["C", 0.3333, 0.0, 0.3552], ["C", 0.1667, 0.1667, 0.3552], ["C", 0.3333, 0.5, 0.3552], ["C", 0.5, 0.8333, 0.3552], ["C", 0.5, 0.3333, 0.3552], ["C", 0.6667, 0.6667, 0.3552], ["C", 0.8333, 0.0, 0.3552], ["C", 0.6667, 0.1667, 0.3552], ["C", 0.8333, 0.5, 0.3552], ["C", 0.0, 0.8333, 0.3552], ["C", 0.0, 0.3333, 0.3552], ["H", 0.1667, 0.6667, 0.3324], ["H", 0.3333, 0.0, 0.3324], ["H", 0.1667, 0.1667, 0.3324], ["H", 0.3333, 0.5, 0.3324], ["H", 0.5, 0.8333, 0.3324], ["H", 0.5, 0.3333, 0.3324], ["H", 0.6667, 0.6667, 0.3324], ["H", 0.8333, 0.0, 0.3324], ["H", 0.6667, 0.1667, 0.3324], ["H", 0.8333, 0.5, 0.3324], ["H", 0.0, 0.8333, 0.3324], ["H", 0.0, 0.3333, 0.3324], ["Si", 0.9972, 0.4943, 0.9966], ["Si", 0.1656, 0.8308, 0.9986], ["Si", 0.0013, 0.9995, 0.9995], ["Si", 0.1638, 0.3311, 0.0004], ["Si", 0.3299, 0.6653, 0.0003], ["Si", 0.3345, 0.1656, 0.9997], ["Si", 0.4963, 0.4987, 0.001], ["Si", 0.6636, 0.8317, 0.0001], ["Si", 0.5008, 0.0031, 0.0001], ["Si", 0.665, 0.3361, 0.0001], ["Si", 0.8381, 0.6683, 0.0006], ["Si", 0.8312, 0.1646, 0.0002], ["C", 0.162, 0.6622, 0.0126], ["C", 0.3327, 0.9992, 0.0127], ["C", 0.1681, 0.1661, 0.0133], ["C", 0.3315, 0.5, 0.0137], ["C", 0.4976, 0.8337, 0.0131], ["C", 0.4983, 0.3334, 0.0138], ["C", 0.6656, 0.6652, 0.0129], ["C", 0.8318, 0.998, 0.0131], ["C", 0.6659, 0.1686, 0.0133], ["C", 0.834, 0.4983, 0.0128], ["C", 0.0025, 0.8346, 0.0135], ["C", 0.9974, 0.3313, 0.0129], ["Si", 0.1649, 0.6653, 0.0529], ["Si", 0.3328, 0.9997, 0.0532], ["Si", 0.167, 0.1664, 0.0533], ["Si", 0.3329, 0.5, 0.0537], ["Si", 0.4994, 0.8336, 0.0534], ["Si", 0.4997, 0.3333, 0.0537], ["Si", 0.6665, 0.6664, 0.0534], ["Si", 0.8333, 0.9997, 0.0533], ["Si", 0.6666, 0.1672, 0.0535], ["Si", 0.8341, 0.4996, 0.053], ["Si", 0.0009, 0.8337, 0.0533], ["Si", 0.9995, 0.3335, 0.0531], ["C", 0.1667, 0.5, 0.0668], ["C", 0.3333, 0.8333, 0.0668], ["C", 0.1667, 1.0, 0.0668], ["C", 0.3333, 0.3333, 0.0668], ["C", 0.5, 0.6667, 0.0668], ["C", 0.5, 0.1667, 0.0668], ["C", 0.6667, 0.5, 0.0668], ["C", 0.8333, 0.8333, 0.0668], ["C", 0.6667, 1.0, 0.0668], ["C", 0.8333, 0.3333, 0.0668], ["C", 0.0, 0.6667, 0.0668], ["C", 0.0, 0.1667, 0.0668], ["Si", 0.1667, 0.5, 0.1071], ["Si", 0.3333, 0.8333, 0.1071], ["Si", 0.1667, 1.0, 0.1071], ["Si", 0.3333, 0.3333, 0.1071], ["Si", 0.5, 0.6667, 0.1071], ["Si", 0.5, 0.1667, 0.1071], ["Si", 0.6667, 0.5, 0.1071], ["Si", 0.8333, 0.8333, 0.1071], ["Si", 0.6667, 1.0, 0.1071], ["Si", 0.8333, 0.3333, 0.1071], ["Si", 0.0, 0.6667, 0.1071], ["Si", 0.0, 0.1667, 0.1071], ["C", 0.1667, 0.6667, 0.1205], ["C", 0.3333, 0.0, 0.1205], ["C", 0.1667, 0.1667, 0.1205], ["C", 0.3333, 0.5, 0.1205], ["C", 0.5, 0.8333, 0.1205], ["C", 0.5, 0.3333, 0.1205], ["C", 0.6667, 0.6667, 0.1205], ["C", 0.8333, 0.0, 0.1205], ["C", 0.6667, 0.1667, 0.1205], ["C", 0.8333, 0.5, 0.1205], ["C", 0.0, 0.8333, 0.1205], ["C", 0.0, 0.3333, 0.1205], ["Si", 0.1667, 0.6667, 0.1606], ["Si", 0.3333, 0.0, 0.1606], ["Si", 0.1667, 0.1667, 0.1606], ["Si", 0.3333, 0.5, 0.1606], ["Si", 0.5, 0.8333, 0.1606], ["Si", 0.5, 0.3333, 0.1606], ["Si", 0.6667, 0.6667, 0.1606], ["Si", 0.8333, 0.0, 0.1606], ["Si", 0.6667, 0.1667, 0.1606], ["Si", 0.8333, 0.5, 0.1606], ["Si", 0.0, 0.8333, 0.1606], ["Si", 0.0, 0.3333, 0.1606], ["C", 1.0, 0.5, 0.1739], ["C", 0.1667, 0.8333, 0.1739], ["C", 0.0, 0.0, 0.1739], ["C", 0.1667, 0.3333, 0.1739], ["C", 0.3333, 0.6667, 0.1739], ["C", 0.3333, 0.1667, 0.1739], ["C", 0.5, 0.5, 0.1739], ["C", 0.6667, 0.8333, 0.1739], ["C", 0.5, 1.0, 0.1739], ["C", 0.6667, 0.3333, 0.1739], ["C", 0.8333, 0.6667, 0.1739], ["C", 0.8333, 0.1667, 0.1739], ["Si", 1.0, 0.5, 0.2142], ["Si", 0.1667, 0.8333, 0.2142], ["Si", 0.0, 0.0, 0.2142], ["Si", 0.1667, 0.3333, 0.2142], ["Si", 0.3333, 0.6667, 0.2142], ["Si", 0.3333, 0.1667, 0.2142], ["Si", 0.5, 0.5, 0.2142], ["Si", 0.6667, 0.8333, 0.2142], ["Si", 0.5, 1.0, 0.2142], ["Si", 0.6667, 0.3333, 0.2142], ["Si", 0.8333, 0.6667, 0.2142], ["Si", 0.8333, 0.1667, 0.2142], ["C", 0.1667, 0.6667, 0.2276], ["C", 0.3333, 0.0, 0.2276], ["C", 0.1667, 0.1667, 0.2276], ["C", 0.3333, 0.5, 0.2276], ["C", 0.5, 0.8333, 0.2276], ["C", 0.5, 0.3333, 0.2276], ["C", 0.6667, 0.6667, 0.2276], ["C", 0.8333, 0.0, 0.2276], ["C", 0.6667, 0.1667, 0.2276], ["C", 0.8333, 0.5, 0.2276], ["C", 0.0, 0.8333, 0.2276], ["C", 0.0, 0.3333, 0.2276], ["H", 0.1667, 0.6667, 0.2503], ["H", 0.3333, 0.0, 0.2503], ["H", 0.1667, 0.1667, 0.2503], ["H", 0.3333, 0.5, 0.2503], ["H", 0.5, 0.8333, 0.2503], ["H", 0.5, 0.3333, 0.2503], ["H", 0.6667, 0.6667, 0.2503], ["H", 0.8333, 0.0, 0.2503], ["H", 0.6667, 0.1667, 0.2503], ["H", 0.8333, 0.5, 0.2503], ["H", 0.0, 0.8333, 0.2503], ["H", 0.0, 0.3333, 0.2503], ["O", 0.673, 0.0356, 0.8137], ["Ga", 0.8864, 0.7414, 0.8923], ["O", 0.509, 0.6291, 0.7288], ["O", 0.8769, 0.5728, 0.8828], ["O", 0.2009, 0.4655, 0.7167], ["O", 0.0068, 0.0047, 0.9653], ["O", 0.6691, 0.96, 0.915], ["O", 0.1926, 0.4514, 0.8754], ["In", 0.319, 0.2107, 0.7024], ["O", 0.1111, 0.1659, 0.8626], ["O", 0.3268, 0.6687, 0.9651], ["O", 0.9918, 0.5049, 0.6172], ["Ga", 0.0511, 0.9504, 0.7135], ["O", 0.8564, 0.0533, 0.6638], ["In", 0.3492, 0.8418, 0.6449], ["O", 0.4878, 0.657, 0.8936], ["O", 0.8228, 0.3543, 0.8021], ["Ga", 0.7655, 0.9955, 0.7847], ["O", 0.4495, 0.0655, 0.9095], ["Ga", 0.9717, 0.3194, 0.7903], ["Ga", 0.2336, 0.8036, 0.711], ["In", 0.3457, 0.4701, 0.7507], ["O", 0.0702, 0.6268, 0.8208], ["Ga", 0.4163, 0.2006, 0.8488], ["N", 0.4203, 0.3934, 0.8513], ["In", 0.4807, 0.8353, 0.9392], ["O", 0.6534, 0.8305, 0.9653], ["Ga", 0.8, 0.7853, 0.8292], ["Ga", 0.0178, 0.1992, 0.6423], ["Ga", 0.0684, 0.9742, 0.861], ["O", 0.3543, 0.2741, 0.7477], ["Ga", 0.5178, 0.8535, 0.8313], ["Ga", 0.3019, 0.6423, 0.8837], ["O", 0.1118, 0.4748, 0.7695], ["O", 0.7669, 0.7661, 0.9183], ["Ga", 0.4564, 0.9438, 0.7684], ["O", 0.4976, 0.5113, 0.618], ["O", 0.6687, 0.8413, 0.6177], ["O", 0.5418, 0.853, 0.6624], ["O", 0.0784, 0.8919, 0.8974], ["O", 0.6702, 0.6776, 0.6676], ["Ga", 0.5225, 0.6823, 0.6427], ["O", 0.0525, 0.6511, 0.7256], ["N", 0.8419, 0.8568, 0.8661], ["O", 0.8444, 0.8876, 0.794], ["O", 0.9361, 0.8397, 0.7417], ["O", 0.8178, 0.4892, 0.6699], ["Ga", 0.6505, 0.1978, 0.8165], ["O", 0.1858, 0.1991, 0.6625], ["O", 0.0916, 0.1368, 0.7183], ["Ga", 0.6554, 0.5106, 0.6853], ["O", 0.5023, 0.1268, 0.7842], ["O", 0.351, 0.1776, 0.9642], ["Ga", 0.5619, 0.8143, 0.7266], ["Ga", 0.1546, 0.663, 0.9457], ["O", 0.5894, 0.9369, 0.8663], ["O", 0.5239, 0.0189, 0.6178], ["Ga", 0.6749, 0.8345, 0.8866], ["O", 0.0119, 0.0232, 0.6178], ["O", 0.6772, 0.178, 0.6642], ["O", 0.2004, 0.9506, 0.7792], ["Ga", 0.803, 0.8665, 0.676], ["O", 0.9843, 0.8772, 0.6776], ["Ga", 0.5591, 0.1814, 0.9409], ["O", 0.5965, 0.7329, 0.8266], ["Ga", 0.526, 0.5345, 0.8222], ["N", 0.2763, 0.0024, 0.8574], ["O", 0.9675, 0.2022, 0.9175], ["O", 0.5101, 0.0161, 0.9646], ["O", 0.3089, 0.2033, 0.813], ["O", 0.6559, 0.3416, 0.9649], ["O", 0.3509, 0.1916, 0.6181], ["Ga", 0.3518, 0.357, 0.6429], ["O", 0.6213, 0.9351, 0.7589], ["O", 0.8838, 0.3216, 0.7175], ["In", 0.846, 0.9894, 0.9408], ["Ga", 0.8764, 0.6428, 0.738], ["Ga", 0.447, 0.4654, 0.8887], ["Ga", 0.0533, 0.4817, 0.7328], ["Ga", 0.7205, 0.394, 0.8861], ["O", 0.1727, 0.8238, 0.9643], ["O", 0.9111, 0.654, 0.7769], ["O", 0.0232, 0.3575, 0.6658], ["O", 0.3551, 0.6847, 0.6177], ["O", 0.7131, 0.5176, 0.7217], ["O", 0.0131, 0.8548, 0.8251], ["In", 0.1543, 0.9969, 0.6451], ["Ga", 0.897, 0.3119, 0.9379], ["O", 0.6675, 0.3431, 0.6181], ["O", 0.3324, 0.7149, 0.847], ["O", 0.298, 0.3256, 0.9117], ["O", 0.2249, 0.6998, 0.6786], ["O", 0.1695, 0.3313, 0.966], ["In", 0.6776, 0.5694, 0.9421], ["Ga", 0.3358, 0.1503, 0.7775], ["O", 0.844, 0.1671, 0.6176], ["O", 0.8241, 0.1596, 0.9653], ["O", 0.1765, 0.8442, 0.6186], ["O", 0.3544, 0.0283, 0.6618], ["Ga", 0.6858, 0.0236, 0.6427], ["N", 0.2752, 0.7531, 0.912], ["Ga", 0.5227, 0.2016, 0.649], ["O", 0.3616, 0.5213, 0.6619], ["Ga", 0.2255, 0.2967, 0.8343], ["O", 0.8496, 0.6737, 0.9665], ["O", 0.3794, 0.5055, 0.7956], ["O", 0.7249, 0.5784, 0.8222], ["Ga", 0.6205, 0.0965, 0.8877], ["O", 0.2353, 0.9783, 0.7143], ["O", 0.5925, 0.4432, 0.9058], ["Ga", 0.2041, 0.5123, 0.6779], ["Ga", 0.8396, 0.5161, 0.6318], ["In", 0.2144, 0.8549, 0.8225], ["O", 0.9056, 0.1616, 0.7673], ["In", 0.2323, 0.5761, 0.8114], ["Ga", 0.2673, 0.9186, 0.8957], ["O", 0.3953, 0.8476, 0.7328], ["N", 0.7291, 0.2617, 0.9131], ["O", 0.174, 0.3331, 0.6176], ["O", 0.4837, 0.489, 0.965], ["Ga", 0.1194, 0.2802, 0.8941], ["Ga", 0.9965, 0.8597, 0.7811], ["Ga", 0.3143, 0.317, 0.9499], ["In", 0.8984, 0.1332, 0.7212], ["N", 0.4875, 0.3372, 0.6717], ["Ga", 0.8799, 0.5521, 0.81], ["O", 0.098, 0.3455, 0.819], ["N", 0.6122, 0.2366, 0.8548], ["Ga", 0.8453, 0.3339, 0.6784], ["N", 0.0015, 0.4871, 0.9593], ["O", 0.8372, 0.6706, 0.6169], ["O", 0.3781, 0.8229, 0.7997], ["O", 0.7482, 0.9181, 0.7111]]}, "structure_after_r2scan": {"lattice_angstrom": [[9.228, 5.328, 0.0], [-9.228, 5.328, 0.0], [0.0, 0.0, 47.024]], "sites_fractional": [["Si", 0.0013, 0.5013, 0.5831], ["Si", 0.1682, 0.8345, 0.5833], ["Si", 0.0022, 0.0042, 0.5828], ["Si", 0.1694, 0.3349, 0.5828], ["Si", 0.3371, 0.6695, 0.5831], ["Si", 0.3374, 0.1716, 0.5828], ["Si", 0.5016, 0.5033, 0.5829], ["Si", 0.6691, 0.8361, 0.583], ["Si", 0.5049, 0.0039, 0.5827], ["Si", 0.6664, 0.3345, 0.5824], ["Si", 0.8347, 0.67, 0.5828], ["Si", 0.8367, 0.1685, 0.5828], ["C", 0.1691, 0.6685, 0.5702], ["C", 0.3361, 0.0027, 0.5703], ["C", 0.1697, 0.1688, 0.5693], ["C", 0.3348, 0.5021, 0.5696], ["C", 0.5026, 0.8365, 0.5694], ["C", 0.5019, 0.3367, 0.5694], ["C", 0.6678, 0.6693, 0.5698], ["C", 0.8351, 0.0017, 0.5694], ["C", 0.6699, 0.1696, 0.5697], ["C", 0.8339, 0.5014, 0.5693], ["C", 0.0025, 0.8367, 0.5701], ["C", 0.0026, 0.335, 0.5699], ["Si", 0.1671, 0.6669, 0.5296], ["Si", 0.3337, 0.0003, 0.5296], ["Si", 0.1672, 0.1669, 0.5293], ["Si", 0.3333, 0.5002, 0.5294], ["Si", 0.5004, 0.8339, 0.5294], ["Si", 0.5002, 0.3341, 0.5292], ["Si", 0.6666, 0.667, 0.5294], ["Si", 0.8335, 0.0, 0.5293], ["Si", 0.6674, 0.1671, 0.5293], ["Si", 0.8331, 0.5, 0.5293], ["Si", 0.0005, 0.834, 0.5296], ["Si", 0.0004, 0.3335, 0.5295], ["C", 0.1667, 0.5, 0.516], ["C", 0.3333, 0.8333, 0.516], ["C", 0.1667, 1.0, 0.516], ["C", 0.3333, 0.3333, 0.516], ["C", 0.5, 0.6667, 0.516], ["C", 0.5, 0.1667, 0.516], ["C", 0.6667, 0.5, 0.516], ["C", 0.8333, 0.8333, 0.516], ["C", 0.6667, 1.0, 0.516], ["C", 0.8333, 0.3333, 0.516], ["C", 0.0, 0.6667, 0.516], ["C", 0.0, 0.1667, 0.516], ["Si", 0.1667, 0.5, 0.4757], ["Si", 0.3333, 0.8333, 0.4757], ["Si", 0.1667, 1.0, 0.4757], ["Si", 0.3333, 0.3333, 0.4757], ["Si", 0.5, 0.6667, 0.4757], ["Si", 0.5, 0.1667, 0.4757], ["Si", 0.6667, 0.5, 0.4757], ["Si", 0.8333, 0.8333, 0.4757], ["Si", 0.6667, 1.0, 0.4757], ["Si", 0.8333, 0.3333, 0.4757], ["Si", 0.0, 0.6667, 0.4757], ["Si", 0.0, 0.1667, 0.4757], ["C", 0.1667, 0.6667, 0.4623], ["C", 0.3333, 0.0, 0.4623], ["C", 0.1667, 0.1667, 0.4623], ["C", 0.3333, 0.5, 0.4623], ["C", 0.5, 0.8333, 0.4623], ["C", 0.5, 0.3333, 0.4623], ["C", 0.6667, 0.6667, 0.4623], ["C", 0.8333, 0.0, 0.4623], ["C", 0.6667, 0.1667, 0.4623], ["C", 0.8333, 0.5, 0.4623], ["C", 0.0, 0.8333, 0.4623], ["C", 0.0, 0.3333, 0.4623], ["Si", 0.1667, 0.6667, 0.4221], ["Si", 0.3333, 0.0, 0.4221], ["Si", 0.1667, 0.1667, 0.4221], ["Si", 0.3333, 0.5, 0.4221], ["Si", 0.5, 0.8333, 0.4221], ["Si", 0.5, 0.3333, 0.4221], ["Si", 0.6667, 0.6667, 0.4221], ["Si", 0.8333, 0.0, 0.4221], ["Si", 0.6667, 0.1667, 0.4221], ["Si", 0.8333, 0.5, 0.4221], ["Si", 0.0, 0.8333, 0.4221], ["Si", 0.0, 0.3333, 0.4221], ["C", 1.0, 0.5, 0.4089], ["C", 0.1667, 0.8333, 0.4089], ["C", 0.0, 0.0, 0.4089], ["C", 0.1667, 0.3333, 0.4089], ["C", 0.3333, 0.6667, 0.4089], ["C", 0.3333, 0.1667, 0.4089], ["C", 0.5, 0.5, 0.4089], ["C", 0.6667, 0.8333, 0.4089], ["C", 0.5, 1.0, 0.4089], ["C", 0.6667, 0.3333, 0.4089], ["C", 0.8333, 0.6667, 0.4089], ["C", 0.8333, 0.1667, 0.4089], ["Si", 1.0, 0.5, 0.3686], ["Si", 0.1667, 0.8333, 0.3686], ["Si", 0.0, 0.0, 0.3686], ["Si", 0.1667, 0.3333, 0.3686], ["Si", 0.3333, 0.6667, 0.3686], ["Si", 0.3333, 0.1667, 0.3686], ["Si", 0.5, 0.5, 0.3686], ["Si", 0.6667, 0.8333, 0.3686], ["Si", 0.5, 1.0, 0.3686], ["Si", 0.6667, 0.3333, 0.3686], ["Si", 0.8333, 0.6667, 0.3686], ["Si", 0.8333, 0.1667, 0.3686], ["C", 0.1667, 0.6667, 0.3552], ["C", 0.3333, 0.0, 0.3552], ["C", 0.1667, 0.1667, 0.3552], ["C", 0.3333, 0.5, 0.3552], ["C", 0.5, 0.8333, 0.3552], ["C", 0.5, 0.3333, 0.3552], ["C", 0.6667, 0.6667, 0.3552], ["C", 0.8333, 0.0, 0.3552], ["C", 0.6667, 0.1667, 0.3552], ["C", 0.8333, 0.5, 0.3552], ["C", 0.0, 0.8333, 0.3552], ["C", 0.0, 0.3333, 0.3552], ["H", 0.1667, 0.6667, 0.3324], ["H", 0.3333, 0.0, 0.3324], ["H", 0.1667, 0.1667, 0.3324], ["H", 0.3333, 0.5, 0.3324], ["H", 0.5, 0.8333, 0.3324], ["H", 0.5, 0.3333, 0.3324], ["H", 0.6667, 0.6667, 0.3324], ["H", 0.8333, 0.0, 0.3324], ["H", 0.6667, 0.1667, 0.3324], ["H", 0.8333, 0.5, 0.3324], ["H", 0.0, 0.8333, 0.3324], ["H", 0.0, 0.3333, 0.3324], ["Si", 0.9942, 0.4909, 0.9968], ["Si", 0.1639, 0.8279, 0.9986], ["Si", 0.9997, 0.9973, 0.9993], ["Si", 0.1623, 0.3287, 0.0004], ["Si", 0.3279, 0.6623, 0.0007], ["Si", 0.3334, 0.163, 0.9997], ["Si", 0.4943, 0.4962, 0.0009], ["Si", 0.6616, 0.8293, 0.0004], ["Si", 0.4988, 0.0001, 0.0004], ["Si", 0.6632, 0.3336, 0.0002], ["Si", 0.836, 0.6663, 0.0003], ["Si", 0.8293, 0.1619, 0.0004], ["C", 0.1602, 0.6598, 0.0126], ["C", 0.3309, 0.9965, 0.0126], ["C", 0.1668, 0.1638, 0.0131], ["C", 0.3298, 0.4975, 0.0136], ["C", 0.4959, 0.8312, 0.0132], ["C", 0.497, 0.3312, 0.0137], ["C", 0.6641, 0.6631, 0.0128], ["C", 0.8304, 0.9959, 0.0131], ["C", 0.6645, 0.1665, 0.0132], ["C", 0.8321, 0.4966, 0.0127], ["C", 0.0009, 0.8325, 0.0133], ["C", 0.9959, 0.3288, 0.0128], ["Si", 0.1645, 0.6647, 0.053], ["Si", 0.3324, 0.9993, 0.0532], ["Si", 0.1668, 0.1659, 0.0533], ["Si", 0.3326, 0.4995, 0.0537], ["Si", 0.4991, 0.8331, 0.0535], ["Si", 0.4994, 0.333, 0.0537], ["Si", 0.6662, 0.6659, 0.0534], ["Si", 0.8331, 0.9992, 0.0533], ["Si", 0.6663, 0.167, 0.0535], ["Si", 0.8337, 0.4992, 0.0531], ["Si", 0.0006, 0.8333, 0.0532], ["Si", 0.9993, 0.333, 0.0532], ["C", 0.1667, 0.5, 0.0668], ["C", 0.3333, 0.8333, 0.0668], ["C", 0.1667, 1.0, 0.0668], ["C", 0.3333, 0.3333, 0.0668], ["C", 0.5, 0.6667, 0.0668], ["C", 0.5, 0.1667, 0.0668], ["C", 0.6667, 0.5, 0.0668], ["C", 0.8333, 0.8333, 0.0668], ["C", 0.6667, 1.0, 0.0668], ["C", 0.8333, 0.3333, 0.0668], ["C", 0.0, 0.6667, 0.0668], ["C", 0.0, 0.1667, 0.0668], ["Si", 0.1667, 0.5, 0.1071], ["Si", 0.3333, 0.8333, 0.1071], ["Si", 0.1667, 1.0, 0.1071], ["Si", 0.3333, 0.3333, 0.1071], ["Si", 0.5, 0.6667, 0.1071], ["Si", 0.5, 0.1667, 0.1071], ["Si", 0.6667, 0.5, 0.1071], ["Si", 0.8333, 0.8333, 0.1071], ["Si", 0.6667, 1.0, 0.1071], ["Si", 0.8333, 0.3333, 0.1071], ["Si", 0.0, 0.6667, 0.1071], ["Si", 0.0, 0.1667, 0.1071], ["C", 0.1667, 0.6667, 0.1205], ["C", 0.3333, 0.0, 0.1205], ["C", 0.1667, 0.1667, 0.1205], ["C", 0.3333, 0.5, 0.1205], ["C", 0.5, 0.8333, 0.1205], ["C", 0.5, 0.3333, 0.1205], ["C", 0.6667, 0.6667, 0.1205], ["C", 0.8333, 0.0, 0.1205], ["C", 0.6667, 0.1667, 0.1205], ["C", 0.8333, 0.5, 0.1205], ["C", 0.0, 0.8333, 0.1205], ["C", 0.0, 0.3333, 0.1205], ["Si", 0.1667, 0.6667, 0.1606], ["Si", 0.3333, 0.0, 0.1606], ["Si", 0.1667, 0.1667, 0.1606], ["Si", 0.3333, 0.5, 0.1606], ["Si", 0.5, 0.8333, 0.1606], ["Si", 0.5, 0.3333, 0.1606], ["Si", 0.6667, 0.6667, 0.1606], ["Si", 0.8333, 0.0, 0.1606], ["Si", 0.6667, 0.1667, 0.1606], ["Si", 0.8333, 0.5, 0.1606], ["Si", 0.0, 0.8333, 0.1606], ["Si", 0.0, 0.3333, 0.1606], ["C", 1.0, 0.5, 0.1739], ["C", 0.1667, 0.8333, 0.1739], ["C", 0.0, 0.0, 0.1739], ["C", 0.1667, 0.3333, 0.1739], ["C", 0.3333, 0.6667, 0.1739], ["C", 0.3333, 0.1667, 0.1739], ["C", 0.5, 0.5, 0.1739], ["C", 0.6667, 0.8333, 0.1739], ["C", 0.5, 1.0, 0.1739], ["C", 0.6667, 0.3333, 0.1739], ["C", 0.8333, 0.6667, 0.1739], ["C", 0.8333, 0.1667, 0.1739], ["Si", 1.0, 0.5, 0.2142], ["Si", 0.1667, 0.8333, 0.2142], ["Si", 0.0, 0.0, 0.2142], ["Si", 0.1667, 0.3333, 0.2142], ["Si", 0.3333, 0.6667, 0.2142], ["Si", 0.3333, 0.1667, 0.2142], ["Si", 0.5, 0.5, 0.2142], ["Si", 0.6667, 0.8333, 0.2142], ["Si", 0.5, 1.0, 0.2142], ["Si", 0.6667, 0.3333, 0.2142], ["Si", 0.8333, 0.6667, 0.2142], ["Si", 0.8333, 0.1667, 0.2142], ["C", 0.1667, 0.6667, 0.2276], ["C", 0.3333, 0.0, 0.2276], ["C", 0.1667, 0.1667, 0.2276], ["C", 0.3333, 0.5, 0.2276], ["C", 0.5, 0.8333, 0.2276], ["C", 0.5, 0.3333, 0.2276], ["C", 0.6667, 0.6667, 0.2276], ["C", 0.8333, 0.0, 0.2276], ["C", 0.6667, 0.1667, 0.2276], ["C", 0.8333, 0.5, 0.2276], ["C", 0.0, 0.8333, 0.2276], ["C", 0.0, 0.3333, 0.2276], ["H", 0.1667, 0.6667, 0.2503], ["H", 0.3333, 0.0, 0.2503], ["H", 0.1667, 0.1667, 0.2503], ["H", 0.3333, 0.5, 0.2503], ["H", 0.5, 0.8333, 0.2503], ["H", 0.5, 0.3333, 0.2503], ["H", 0.6667, 0.6667, 0.2503], ["H", 0.8333, 0.0, 0.2503], ["H", 0.6667, 0.1667, 0.2503], ["H", 0.8333, 0.5, 0.2503], ["H", 0.0, 0.8333, 0.2503], ["H", 0.0, 0.3333, 0.2503], ["O", 0.6639, 0.0141, 0.8135], ["Ga", 0.875, 0.725, 0.8924], ["O", 0.5052, 0.6154, 0.7295], ["O", 0.8642, 0.5562, 0.8826], ["O", 0.1949, 0.4536, 0.7166], ["O", 0.0047, 0.0024, 0.965], ["O", 0.661, 0.947, 0.9146], ["O", 0.1793, 0.4372, 0.8763], ["In", 0.3151, 0.1889, 0.7005], ["O", 0.1017, 0.1487, 0.8628], ["O", 0.3224, 0.6627, 0.9653], ["O", 0.9901, 0.4995, 0.6175], ["Ga", 0.0427, 0.9361, 0.7137], ["O", 0.8509, 0.0436, 0.6645], ["In", 0.3426, 0.8331, 0.6447], ["O", 0.4782, 0.6392, 0.8923], ["O", 0.8121, 0.3324, 0.8024], ["Ga", 0.7563, 0.9763, 0.7838], ["O", 0.4388, 0.0521, 0.9098], ["Ga", 0.9611, 0.2986, 0.7897], ["Ga", 0.2232, 0.7869, 0.7109], ["In", 0.3409, 0.4489, 0.7492], ["O", 0.0587, 0.6065, 0.8203], ["Ga", 0.4055, 0.1815, 0.8484], ["N", 0.4083, 0.3735, 0.8508], ["In", 0.4754, 0.8288, 0.9401], ["O", 0.6498, 0.8281, 0.9655], ["Ga", 0.79, 0.7657, 0.8291], ["Ga", 0.0118, 0.1885, 0.6415], ["Ga", 0.0572, 0.956, 0.8611], ["O", 0.3496, 0.2535, 0.747], ["Ga", 0.5078, 0.833, 0.8313], ["Ga", 0.2937, 0.628, 0.8838], ["O", 0.0966, 0.4571, 0.7694], ["O", 0.754, 0.7484, 0.9181], ["Ga", 0.4443, 0.9228, 0.7681], ["O", 0.4944, 0.5053, 0.6181], ["O", 0.6654, 0.838, 0.6181], ["O", 0.5346, 0.843, 0.6626], ["O", 0.0675, 0.8731, 0.8974], ["O", 0.6619, 0.6658, 0.6676], ["Ga", 0.5153, 0.6723, 0.6421], ["O", 0.0435, 0.6352, 0.7258], ["N", 0.8318, 0.8398, 0.8658], ["O", 0.8346, 0.8688, 0.7941], ["O", 0.9281, 0.8231, 0.7419], ["O", 0.8139, 0.4804, 0.6696], ["Ga", 0.6405, 0.1755, 0.8166], ["O", 0.1798, 0.1881, 0.6625], ["O", 0.0865, 0.1232, 0.7187], ["Ga", 0.6487, 0.4973, 0.6843], ["O", 0.4903, 0.1046, 0.7846], ["O", 0.3515, 0.1741, 0.9639], ["Ga", 0.5537, 0.7988, 0.726], ["Ga", 0.1507, 0.6554, 0.9461], ["O", 0.5767, 0.9192, 0.8663], ["O", 0.5179, 0.0146, 0.6183], ["Ga", 0.6647, 0.8173, 0.8868], ["O", 0.0066, 0.0178, 0.6179], ["O", 0.6696, 0.1663, 0.6642], ["O", 0.1901, 0.93, 0.7796], ["Ga", 0.7951, 0.854, 0.6756], ["O", 0.9769, 0.8663, 0.6777], ["Ga", 0.547, 0.173, 0.9413], ["O", 0.5851, 0.7114, 0.8274], ["Ga", 0.5152, 0.5144, 0.8216], ["N", 0.2648, 0.9843, 0.8576], ["O", 0.9569, 0.1907, 0.9171], ["O", 0.5063, 0.0106, 0.9648], ["O", 0.2969, 0.1821, 0.8125], ["O", 0.6536, 0.3373, 0.9646], ["O", 0.3485, 0.1842, 0.6182], ["Ga", 0.3463, 0.3474, 0.6424], ["O", 0.6078, 0.9119, 0.7593], ["O", 0.8751, 0.3074, 0.717], ["In", 0.8392, 0.9816, 0.9413], ["Ga", 0.8659, 0.6259, 0.7376], ["Ga", 0.4378, 0.4477, 0.8882], ["Ga", 0.0448, 0.4658, 0.7324], ["Ga", 0.7091, 0.3761, 0.8859], ["O", 0.1707, 0.8181, 0.9642], ["O", 0.8985, 0.6334, 0.7766], ["O", 0.0164, 0.3451, 0.6659], ["O", 0.3516, 0.6772, 0.618], ["O", 0.703, 0.5025, 0.721], ["O", 0.0036, 0.8358, 0.8251], ["In", 0.1468, 0.9865, 0.6444], ["Ga", 0.8898, 0.3037, 0.9379], ["O", 0.6649, 0.3377, 0.618], ["O", 0.3199, 0.6964, 0.8466], ["O", 0.2892, 0.3112, 0.9116], ["O", 0.218, 0.6871, 0.6783], ["O", 0.1671, 0.3279, 0.9658], ["In", 0.6738, 0.5515, 0.9424], ["Ga", 0.3255, 0.1294, 0.7769], ["O", 0.84, 0.1605, 0.6179], ["O", 0.8203, 0.1542, 0.9654], ["O", 0.1732, 0.8373, 0.6186], ["O", 0.3468, 0.0195, 0.6626], ["Ga", 0.6802, 0.0136, 0.6423], ["N", 0.2704, 0.7414, 0.9121], ["Ga", 0.5162, 0.1898, 0.6471], ["O", 0.3568, 0.5105, 0.6623], ["Ga", 0.2147, 0.2755, 0.8336], ["O", 0.846, 0.6702, 0.9661], ["O", 0.3721, 0.4884, 0.7944], ["O", 0.7145, 0.5585, 0.8221], ["Ga", 0.6099, 0.0787, 0.8885], ["O", 0.2263, 0.9613, 0.7149], ["O", 0.5821, 0.426, 0.9057], ["Ga", 0.1974, 0.4997, 0.6775], ["Ga", 0.8368, 0.5099, 0.6313], ["In", 0.2039, 0.8339, 0.8231], ["O", 0.8953, 0.1424, 0.7663], ["In", 0.2229, 0.5584, 0.8102], ["Ga", 0.2579, 0.9034, 0.8961], ["O", 0.3846, 0.829, 0.7325], ["N", 0.7175, 0.2472, 0.9134], ["O", 0.1715, 0.3266, 0.6179], ["O", 0.48, 0.4842, 0.9648], ["Ga", 0.1104, 0.2652, 0.8941], ["Ga", 0.9865, 0.8394, 0.7811], ["Ga", 0.3107, 0.3119, 0.95], ["In", 0.8943, 0.1217, 0.7187], ["N", 0.4823, 0.3248, 0.6708], ["Ga", 0.8682, 0.5302, 0.8094], ["O", 0.0898, 0.3271, 0.8183], ["N", 0.6009, 0.2174, 0.8546], ["Ga", 0.8379, 0.3231, 0.6775], ["N", 0.9957, 0.4805, 0.9591], ["O", 0.8349, 0.6658, 0.6173], ["O", 0.3669, 0.8027, 0.7995], ["O", 0.7403, 0.9039, 0.7111]]}, "definitions": "The barrier for holes is the channel's valence edge less the insulator's, and that for electrons is the insulator's conduction edge less the channel's. By our own rule, the glass's valence edge passes over one filled level for every 20 anions, which in oxides usually puts it 0.2 to 0.7 eV under the highest, and with nitrogen can put it further. Its conduction edge passes over up to as many empty levels that are spread over fewer than ten atoms.", "run_times": ["r²SCAN and HSE06 on the channel's crystal (8 atoms): 8 s on 16 vCPUs (Intel Xeon).", "melt, quench and vibrations of the glass with PET-MAD, 6 runs (124 atoms): 2,770 to 3,298 s each on 4 vCPUs (AMD EPYC).", "r²SCAN relaxation of the glass in the DFT code, 6 runs (124 atoms): 160 to 546 s each on 16 vCPUs (AMD EPYC, Intel Xeon).", "levels of the glass in the DFT code, once with HSE06 and twice with dielectric-dependent PBE0, 6 runs (124 atoms): 528 to 2,396 s each on 16 vCPUs (AMD EPYC, Intel Xeon).", "melt and quench of the insulator on the channel with PET-MAD, 10 runs (301 atoms): 838 to 1,819 s each on 16 vCPUs (AMD EPYC, Intel Xeon).", "r²SCAN relaxation of the stack in the DFT code, 10 runs (397 atoms): 209 to 415 s each on 16 vCPUs (AMD EPYC, Intel Xeon)."]}